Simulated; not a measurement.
{"step": "CHOH* → COH* + H*", "face": "RuAl(100)", "about": "Part of a network of reactions for the thermal atomic layer deposition of RuAl on itself. The slab was cut from the crystal at rev-vdW-DF2's lattice (a = 2.993 Å), and is 8.8 Å thick, with its lowest 57% of atoms held and Al outermost. In rev-vdW-DF2 it had the lowest surface energy of 8 endings of 5 low-index faces that aren't polar, each in its smallest cell, at chemical potentials midway between those of the film's equilibria with its two neighbouring solids. In rev-vdW-DF2's tests of this slab with Cl, CO and an adatom, a finer k-mesh than the energies' moved an energy of adsorption by up to 0.02 eV (0.9%), a wider cell (where the site was the same) by 0.02 eV (0.9%), and more held layers by 0.02 eV (1.2%), where the percentages are of those energies' mean size.", "method": "Plane-wave PAW DFT in our DFT code. rev-vdW-DF2 made the structures and vibrations, from starts that learned potentials proposed, and r²SCAN+rVV10, optB88-vdW and RPBE are single points on those structures. optB88-vdW is close kin to rev-vdW-DF2, so their agreement shows little, and RPBE has no dispersion, so it binds large fragments too weakly. A star marks what is adsorbed. Each fragment is alone in its cell on a clean face, where a film that grows is crowded and rough. Energies are electronic, with no zero-point energy unless they say so. The slab is Al48Ru36, with its lowest 48 atoms held, in a cell of 1.07 nm² by 25 Å, with a dipole correction. Its k-mesh is 2×2 shifted for structures and 3×3 for energies, which are extrapolated from a Gaussian smearing of 0.2 eV. Each energy had a search for lower electronic states. rev-vdW-DF2's also tested for a magnet, and the other methods have spin only where it found one. Wavenumbers are with the slab held still, so by the reduced mass the stretch of a bond to one of its atoms is too low, by up to about half where that atom is much the lighter. Reactants and products are each at their lowest found, and apart, from runs that aren't among those timed here. Atoms count as bonded within 1.22 times the sum of their covalent radii plus 0.1 Å, and hollows of different stacking aren't told apart.", "search": "The learned potential PET-MAD began 18 scans and 40 guesses with the bonds half made, and refined the lowest, which it also tried at 24 other places. Another learned potential climbed from 32 copies of the lowest tops. DFT tried 4 of the lowest paths, and a lower one may exist. Moves between sites and conformers are taken to be faster than the step. One calculator jumped between all these structures, which is the likely cause of any warning on its trajectory's energy.", "known_errors": ["Against 15 barriers of small molecules on Ru, Rh, Ir and NiAl, derived from measurements (three are those of functionals that match molecular beams, one of them RPBE), the mean absolute error was 0.41 eV (46% of the mean size) in rev-vdW-DF2, 0.50 (55%) in r²SCAN+rVV10, 0.35 (39%) in optB88-vdW and 0.16 (18%) in RPBE. On average rev-vdW-DF2 put the 7 from the gas 0.56 eV (77%) too low, the 5 splittings on the surface 0.29 eV (31%) too low and the 3 recombinations 0.28 eV (22%) too high. In rev-vdW-DF2, 29 differences between them of over 0.2 eV (0.87 on average) were 58% off, and 86% had the right sign. So rev-vdW-DF2 missed our pass mark (0.2 eV and 25%, with differences under 50% off and 85% right in sign). RPBE met it. Trends between faces are barely tested. No measured case had a halogen, a precursor or a large ligand, or was on Mo or a silicide.", "A random 162 steps were searched again on PET-MAD alone, about three times as hard and from another seed. In rev-vdW-DF2 its top was over 0.1 eV lower (about 14% of a typical barrier) in 24, and that much higher in 11. Only 10 of the lower ones were converged saddles that lead to the products, and those were at most 0.5 eV lower.", "As a test of the program alone, VASP made r²SCAN+rVV10 single points on the same structures for 1099 steps of smaller fragments without spin. Its barriers differed from our DFT code's by a mean 0.004 eV (0.6% of their mean size), and by at most 0.03."], "outcome": "The top is a saddle that was converged on DFT's forces, with a negative curvature along its mode. DFT relaxations from its two sides gave the structures before and after it. Those could stop at 0.05 eV/Å, so either may be a shelf and no true minimum.", "top_above_the_reactants_eV": {"rev-vdW-DF2": 1.09, "r²SCAN+rVV10": 1.2, "optB88-vdW": 1.1, "RPBE": 1.1, "range": "0.11 eV, 10% of their mean size (0.11 eV without RPBE)"}, "reaction_energy_eV": {"rev-vdW-DF2": 0.58, "r²SCAN+rVV10": 0.88, "optB88-vdW": 0.5, "RPBE": 0.51, "range": "0.38 eV, 62% of their mean size (0.38 eV without RPBE)", "signs": "agree"}, "rates": {"about": "By transition-state theory, at kT/h over the highest in free energy of the top and the two sides, with no tunnelling, diffusion or count of equivalent paths. Where two fragments meet, a constant is per site, and is to be multiplied by both coverages. The adsorbate's atoms vibrate harmonically on a rigid slab, with imaginary modes and those under 50 cm⁻¹ raised to that, which understates the entropy of what is loosely bound.", "°C": [200, 300, 400], "forward": {"rev-vdW-DF2_zero_point_change_to_the_top_eV": -0.14, "rev-vdW-DF2_prefactor_over_the_top_at_300_°C_per_s": "7.3e+12", "log10_rate_constant_per_s": {"rev-vdW-DF2": [2.7, 4.5, 5.8], "r²SCAN+rVV10": [1.4, 3.5, 4.9], "optB88-vdW": [2.6, 4.4, 5.7], "RPBE": [2.5, 4.4, 5.7], "range": [1.3, 1.0, 0.9], "range_without_RPBE": [1.3, 1.0, 0.9]}}, "backward": {"rev-vdW-DF2_zero_point_change_to_the_top_eV": -0.01, "rev-vdW-DF2_prefactor_over_the_top_at_300_°C_per_s": "5.9e+12", "log10_rate_constant_per_s": {"rev-vdW-DF2": [7.6, 8.5, 9.2], "r²SCAN+rVV10": [9.4, 10.0, 10.5], "optB88-vdW": [6.5, 7.6, 8.4], "RPBE": [6.6, 7.7, 8.5], "range": [2.9, 2.4, 2.1], "range_without_RPBE": [2.9, 2.4, 2.1]}}}, "in_rev-vdW-DF2": {"apart": {"CHOH*": "C to 2 Al and 1 Ru; O to 1 Al", "COH*": "C to 3 Al and 1 Ru; O to 1 Al", "H*": "H to 1 Al"}, "along_the_path": {"before": {"eV_against_the_top_on_the_structures_mesh": -1.1, "parting_C1–H2_Å": 1.11, "bonded": "C to 2 Al and 1 Ru; O to 1 Al"}, "top": {"eV_against_the_top_on_the_structures_mesh": 0.0, "parting_C1–H2_Å": 1.92, "bonded": "C to 3 Al and 1 Ru; H to 1 Al; O to 1 Al"}, "after": {"eV_against_the_top_on_the_structures_mesh": -0.14, "parting_C1–H2_Å": 2.75, "bonded": "C to 3 Al and 1 Ru; H to 1 Al; O to 1 Al"}}, "at_the_top": {"bonds_to_the_slab_Å": {"C1–Al(s)": [1.93, 2.33, 2.38], "C1–Ru(s)": [2.02], "H2–Al(s)": [1.68], "O3–Al(s)": [2.05]}, "own_bonds_Å": {"C1–O3": 1.49, "O3–H4": 0.98}, "bader_charge_e": -1.9, "bader_charges_e": {"C1": -0.71, "H2": -0.58, "O3": -1.17, "H4": 0.56}, "work_function_eV": {"clean": 3.36, "with_it": 3.34}, "d_band_centre_of_the_bonded_atoms_when_clean_eV": -1.24, "largest_move_of_a_slab_atom_Å": 0.25, "wavenumbers_cm-1": "616i 153 227 339 465 522 584 653 781 1096 1541 3549", "structure_Å": "C1 0.00 0.00 0.85; H2 -1.67 0.12 1.81; O3 0.85 0.84 1.75; H4 1.07 0.31 2.54; Ru(s) -0.14 0.51 -1.10; Al(s) 2.03 0.99 0.08; Al(s) -2.24 0.07 0.23; Al(s) 0.30 -1.77 0.13"}}, "run_times": ["a search for a fragment's poses with the learned potential PET-MAD (88 atoms): 118 s on 16 vCPUs (AMD EPYC).", "a search for a step's saddles with the learned potential PET-MAD (88 atoms): 1,626 s on 16 vCPUs (AMD EPYC).", "rev-vdW-DF2 search for a saddle and its ends in our DFT code, with the learned potential PET-MAD choosing the steps, 2 runs (88 atoms): 397 to 764 s each on 16 vCPUs (AMD EPYC).", "rev-vdW-DF2 relaxation of a slab in our DFT code (84 atoms): 28 s on 16 vCPUs (AMD EPYC).", "rev-vdW-DF2 single point on a slab in our DFT code, with a search for lower electronic states, 3 runs (84 to 88 atoms): 19 to 303 s each on 16 vCPUs (AMD EPYC).", "r²SCAN+rVV10 single point on a slab in our DFT code, with a search for lower electronic states, 2 runs (84 to 88 atoms): 89 to 157 s each on 16 vCPUs (AMD EPYC).", "optB88-vdW single point on a slab in our DFT code, with a search for lower electronic states, 2 runs (84 to 88 atoms): 42 to 66 s each on 16 vCPUs (AMD EPYC).", "RPBE single point on a slab in our DFT code, with a search for lower electronic states, 2 runs (84 to 88 atoms): 21 to 42 s each on 16 vCPUs (AMD EPYC).", "searches for saddles and their ends with a learned potential, and not DFT (88 atoms): 23 s on one shared H100.", "rev-vdW-DF2 force constants of an adsorbate by finite differences in our DFT code (88 atoms): 481 s on 16 vCPUs (AMD EPYC)."]}